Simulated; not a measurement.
{"formula": "BaY2ZnO5", "space_group": "Pnma", "property": "relaxed structure and ground state", "method": {"name": "r²SCANh", "program": "dft", "in_general": "The crystal is relaxed with density functional theory in a plane-wave PAW code, using r²SCANh, a hybrid of r²SCAN with a tenth of exact exchange, with spin. DFT starts from a learned potential's guess (PET-MAD or PET-OMat) where that lies near the starting structure, and from the starting structure too where the guess goes far. A few collinear magnetic orders are tried wherever a moment survives, and the relaxation keeps the starting symmetry unless such an order lowers it. All this is at 0 K, for perfectly ordered crystals, without zero-point energy, spin–orbit coupling, a Hubbard U or long-range dispersion forces. Here r²SCAN relaxes each crystal first and searches its magnetic orders. r²SCANh then relaxes it again on a coarser k-mesh, and its energy is corrected to the usual mesh by the change that r²SCAN shows between the two. That leaves an error of about 2 meV per atom in an insulator, and up to 20 in a metal. Where both functionals give a crystal no moments and a gap of over 0.15 eV, and r²SCAN shows that the coarser mesh displaces its structure, that is corrected in the same way."}, "values": {"volume_Å3_per_atom": 13.75, "density_g_per_cm3": 6.18, "formation_energy_eV_per_atom": -3.181, "band_gap_eV": 4.53, "least_direct_gap_eV": 4.53, "magnetic_order": "none"}, "structure": {"cell": {"a": 12.306, "b": 5.698, "c": 7.061}, "sites": [["Ba", "4c", 0.1004, 0.25, 0.0769], ["Y", "4c", 0.2079, 0.25, 0.6199], ["Y", "4c", 0.4256, 0.25, 0.8992], ["Zn", "4c", 0.3496, 0.25, 0.3089], ["O", "4c", 0.3993, 0.25, 0.5738], ["O", "8d", 0.0659, 0.503, 0.6658], ["O", "8d", 0.2249, 0.4983, 0.358]], "relaxed_in": "r²SCANh", "starting_structure": "a measured one from the Crystallography Open Database", "before_relaxation": {"space_group": "Pnma", "cell": {"a": 12.324, "b": 5.706, "c": 7.068}, "sites": [["Ba", "4c", 0.0996, 0.25, 0.0767], ["Y", "4c", 0.2063, 0.25, 0.622], ["Y", "4c", 0.4266, 0.25, 0.8956], ["Zn", "4c", 0.3495, 0.25, 0.3058], ["O", "4c", 0.394, 0.25, 0.575], ["O", "8d", 0.063, 0.513, 0.667], ["O", "8d", 0.243, 0.52, 0.355]]}}, "measured": ["Measured at an unlisted temperature: a = 12.324 Å, b = 5.706 Å and c = 7.068 Å (Michel and Raveau, Journal of Solid State Chemistry, 1983; COD 1001250). The relaxed volume is 0.4% smaller. In the measured cell, the relaxed fractional coordinates put every atom within 0.26 Å of its measured place."], "notes_on_the_results": {"notes": ["Relaxed BaY₂ZnO₅: space group Pnma, 36 atoms in the primitive cell, 13.75 Å³ per atom, 6.18 g/cm³", "Neighbours: Ba has 11 O at 2.69 to 3.27 Å and 1 Zn at 3.19 Å. Y1 and Y2 have 7 O at 2.29 to 2.38 Å and 1 Zn at 2.80 to 3.04 Å. Zn has 5 O (1 at 1.97, 2 at 2.02 and 2 at 2.12 Å) and 2 Y at 2.80 and 3.04 Å [ZnO₅ square pyramid]. O1 has 1 Zn at 1.97 Å, 2 Y at 2.32 and 2.38 Å and 3 Ba (1 at 2.69 and 2 at 2.85 Å). O2 and O3 have 1 Zn at 2.02 to 2.12 Å, 3 Y at 2.29 to 2.36 Å and 2 Ba at 2.88 to 3.27 Å. The shortest Y–Y distance is 3.33 Å, Ba–Y 3.49 Å and Ba–Ba 3.92 Å.", "DFT ends in this structure both from the starting structure and from a learned potential's guess.", "Formation energy: −3.181 eV per atom, from bcc Ba (space group Im-3m), hcp Y (space group P6_3/mmc, ferromagnetic in the lowest state that our search found in r²SCANh, unlike the real metal; the moments lower it by about 75 meV per atom), hcp Zn (space group P6_3/mmc) and O₂ molecules.", "Magnetism: no moments.", "r²SCAN had relaxed the crystal to 13.83 Å³ per atom.", "Band gap (r²SCANh): 4.53 eV, direct, at Γ. On this structure r²SCAN's gap is 3.68 eV, and direct."]}, "run_times": {"this_calculation": ["The learned potential PET-MAD, first guess at the structure, which DFT may not use (36 atoms): 11 s on 4 vCPUs (Intel Xeon).", "r²SCAN single point, 4 runs (36 atoms): from 20 s to 29 s (both of those: 80 k-points) on 16 vCPUs, summing to 92 s.", "r²SCAN single point (36 atoms, 8 k-points): 10 s on 4 vCPUs (AMD EPYC).", "r²SCAN relaxation, 2 runs (36 atoms): 10 s (18 k-points, 6 steps) and 20 s (24 k-points, 5 steps) on 16 vCPUs.", "r²SCANh relaxation (36 atoms, 8 k-points, 5 steps): 45 s on 16 vCPUs (AMD EPYC).", "r²SCAN single point with band energies, 3 runs (36 atoms, 24 k-points): from 8 s (bands at 12 k-points) to 17 s (bands at 58 k-points) on 16 vCPUs (AMD EPYC), summing to 35 s.", "r²SCAN single point with band energies (36 atoms, 24 k-points, bands at 6 k-points): 17 s on 4 vCPUs (AMD EPYC).", "r²SCANh single point with band energies (36 atoms, 18 k-points, bands at 3 k-points): 40 s on 16 vCPUs (AMD EPYC).", "Together these used 67 vCPU-minutes."]}}